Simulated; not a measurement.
{"formula": "BaCu2HfSe4", "space_group": "I222", "property": "refractive index and optical absorption", "method": {"name": "r²SCAN+rVV10 by independent particles, moved to HSE06's gap, without excitons, local fields, phonons or spin–orbit coupling", "program": "dft", "known_error": "In our tests on 54 crystals with direct gaps over 1.2 eV, it missed the refractive index measured below the gap by 3% on average, while Abbe numbers were about a quarter too high, and absorption near the edge was often only half the measured."}, "notes": ["The onsets share the error of HSE06's gap. In our tests on nine compounds of Cu with an early transition metal, HSE06 was usually too wide, by 0.3 eV on average, and in two such oxides of Ag it was within 0.25.", "Coordinates of k are in the reciprocal axes of the conventional cell.", "The remaining notes are on the crystal's structure and ground state.", "r²SCAN+rVV10 puts Cu's and Ag's filled d levels too high, so such a compound's gap is typically 0.6 to 1.1 eV too narrow, and can close."], "caution": "Some of these results are doubtful; see the notes after them.", "structure": {"cell": {"a": 6.388, "b": 7.748, "c": 8.528}, "sites": [["Ba", "2a", 0, 0, 0], ["Cu", "4j", 0, 0.5, 0.1436], ["Hf", "2c", 0, 0, 0.5], ["Se", "8k", 0.222, 0.186, 0.3231]], "relaxed_in": "r²SCAN+rVV10", "starting_structure": "a calculated one from the Alexandria database"}, "values": {"refractive_index_at_long_wavelengths": 2.58, "electronic_permittivity": 6.65, "refractive_index_at_589_nm": 2.89, "refractive_index_at_589_nm_by_polarisation": {"along a": 2.82, "along b": 2.89, "along c": 2.96}, "birefringence_at_long_wavelengths": 0.033, "birefringence_at_589_nm": 0.141, "abbe_number": null, "onset_of_direct_absorption_at_1_per_μm_eV": 2.25, "onset_above_band_gap_eV": 0.24, "onset_of_direct_absorption_at_10_per_μm_eV": 2.74, "direct_absorption_at_589_nm_per_μm": 0, "efficiency_of_an_ideal_solar_cell_0.5_μm_thick_by_direct_absorption_percent": 15.3}, "ground_state": {"method": "r²SCAN+rVV10", "program": "dft", "energy_above_hull_meV_per_atom": 127, "magnetic_order": "none"}, "notes_on_the_results": {"notes": ["Every transition is moved up by 0.65 eV, which makes the least direct gap 2.20 eV, as in HSE06. The band gap in HSE06 is 2.01 eV, and without phonons nothing is absorbed between the two.", "The transition across r²SCAN+rVV10's least direct gap, at a point near k = (0.75, 0, 0), is weak: its Kane energy 2|p|²/m is 0.74 eV, as a mean over polarisations (0.00 along a, 1.9 along b and 0.38 along c). The first transition at that point whose mean Kane energy is 1 eV or more lies 1.37 eV higher.", "Some polarisation reaches 1 per μm at 2.21 eV, and at 2.75 eV all of them do, a spread of 0.55 eV. By axis, it is first reached at 2.75 eV along a, 2.21 eV along b and 2.29 eV along c.", "Up to 9 eV, the mean ε₂, smoothed by 0.1 eV, has peaks of 9.8 at 4.1 eV and 8.4 at 5.9 eV.", "The mean index rises by 0.3016 from 656 to 486 nm, for an Abbe number of 6.3, which doesn't count, since the crystal absorbs at or near those wavelengths.", "Sunlight (AM1.5G) offers 14.5 mA/cm² above the band gap of 2.01 eV, of which a film 500 nm thick on a mirror, with no reflection at its front, absorbs 9.8 by direct transitions. With only the radiative loss of a perfect absorber with that gap, a film's efficiency would be 15.3%.", "Spin–orbit coupling, which is left out, narrows the least direct gap by 0.05 eV, and may move the onsets by as much."]}, "run_times": {"this_property": ["HSE06 single point with band energies (8 atoms, 5×5×5 k-mesh, bands at 6 k-points): 55 s on 16 vCPUs (AMD EPYC).", "r²SCAN+rVV10 single point with independent-particle optics (8 atoms, 96 k-points, 48-point k-mesh for the optics, 118 bands, k·p interpolation between the k-points): 48 s on 4 vCPUs (AMD EPYC).", "r²SCAN+rVV10 single point with independent-particle optics (8 atoms, 96 k-points, 1 k-point for the optics, 25 empty bands): 33 s on 4 vCPUs (AMD EPYC).", "Together these used 20 vCPU-minutes."]}}